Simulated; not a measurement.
{"formula": "Tm3Cu4Ge4", "space_group": "Immm", "property": "Bader charges", "method": {"name": "r²SCAN, with Bader's analysis of the density", "program": "our DFT code", "known_error": "In our tests on ten compounds of lanthanides with 4f in the core, our DFT code's charge on the lanthanide was 0.03 to 0.08 e higher than VASP's, and no other element's differed by more."}, "notes": ["Sites are numbered by element in the order of the structure's list, and are given only where an element's atoms differ by 0.05 e or more.", "A Bader charge is not an oxidation state: in a salt it's usually smaller, and in an alloy it also counts how the atoms share the space.", "Our own script averages the atoms' charges, and gives any maximum of the density on a bond between two like atoms of a non-metal or metalloid to those atoms.", "Electrons between the atoms, as in an electride, count as an atom's unless the density has a maximum there.", "The remaining notes are on the crystal's structure and ground state.", "Tm is calculated as trivalent, with its 4f electrons held in the core, so their moment and levels are left out. Its PAW file is pslibrary's, regenerated with an added f projector that was set by agreement with VASP."], "values": {"mean_charges_e": {"Tm": 1.6, "Cu": -0.24, "Ge": -0.96}, "charges_of_unlike_sites_e": {"Ge1": -1.15, "Ge2": -0.77}, "mean_basin_volumes_Å3": {"Tm": 15.1, "Cu": 14.2, "Ge": 20.9}}, "structure": {"cell": {"a": 4.124, "b": 6.573, "c": 13.692}, "sites": [["Tm", "2a", 0, 0, 0], ["Tm", "4j", 0.5, 0, 0.3701], ["Cu", "8l", 0, 0.3096, 0.3304], ["Ge", "4h", 0, 0.1921, 0.5], ["Ge", "4i", 0, 0, 0.2168]], "relaxed_in": "r²SCAN", "starting_structure": "a measured one from the Crystallography Open Database"}, "ground_state": {"method": "r²SCAN", "program": "our DFT code", "energy_above_hull_meV_per_atom": 0, "magnetic_order_without_4f_moments": "none"}, "run_times": {"this_property": ["Our DFT code, r²SCAN single point with Bader charges (11 atoms, 480 k-points): 47 s on 4 vCPUs (AMD EPYC)."]}}